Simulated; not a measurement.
{"fragment": "Ni(dmap)2", "formula": "NiC10H24N2O2", "abbreviations": {"dmap": "1-dimethylamino-2-propoxide, C5H12NO"}, "face": "NiSi₂(111)", "about": "Part of a network of reactions for the thermal atomic layer deposition of NiSi2 on itself. The slab was cut from the crystal at rev-vdW-DF2's lattice (a = 5.437 Å), and is 10.9 Å thick, with its lowest 50% of atoms held and Si outermost. In rev-vdW-DF2 it had the lowest surface energy of 18 endings of 9 low-index faces that aren't polar, each in its smallest cell, at chemical potentials midway between those of the film's equilibria with its two neighbouring solids. In rev-vdW-DF2's tests of this slab with Cl, CO and an adatom, a finer k-mesh than the energies' moved an energy of adsorption by up to 0.02 eV (2.5%), a wider cell (where the site was the same) by 0.009 eV (1.1%), and more held layers by 0.01 eV (1.2%), where the percentages are of those energies' mean size.", "method": "Plane-wave PAW DFT. rev-vdW-DF2 made the structures and vibrations, from starts that learned potentials proposed, and r²SCAN+rVV10, optB88-vdW and RPBE are single points on those structures. optB88-vdW is close kin to rev-vdW-DF2, so their agreement shows little, and RPBE has no dispersion, so it binds large fragments too weakly. A star marks what is adsorbed. Each fragment is alone in its cell on a clean face, where a film that grows is crowded and rough. Energies are electronic, with no zero-point energy unless they say so. The slab is Ni48Si96, with its lowest 72 atoms held, in a cell of 1.54 nm² by 32.5 Å, with a dipole correction. Its k-mesh is 2×2 shifted for structures and 2×2 shifted for energies, which are extrapolated from a Gaussian smearing of 0.2 eV. Each energy had a search for lower electronic states. rev-vdW-DF2's also tested for a magnet, and the other methods have spin only where it found one. Free molecules and solids were relaxed in rev-vdW-DF2 too, in cells and meshes of their own, and each method has one cutoff for them and the slab. Atoms count as bonded within 1.22 times the sum of their covalent radii plus 0.1 Å, and hollows of different stacking aren't told apart. Wavenumbers are with the slab held still, so by the reduced mass the stretch of a bond to one of its atoms is too low, by up to about half where that atom is much the lighter.", "search": "The learned potential PET-MAD relaxed 112 starts, which were made by bringing the free molecule down onto the face, so a form that lies behind a barrier isn't among them. It then tried 96 changes to the lowest. Another learned potential relaxed 144 more starts. DFT relaxed 4 of the proposed structures. Its metal stayed off the slab. ", "known_errors": ["Against 9 binding energies of H, O and small molecules on Ru, Rh and Ir, derived from measurements, the mean absolute error was 0.33 eV (29% of the mean size) in rev-vdW-DF2, 0.49 (43%) in r²SCAN+rVV10, 0.33 (29%) in optB88-vdW and 0.29 (25%) in RPBE. In rev-vdW-DF2, all of them were too strong. RPBE's error is mostly that of NH₃ and two alkanes, which it binds too weakly or not at all. In rev-vdW-DF2, 7 differences between them of over 0.2 eV (0.61 on average) were 25% off, and 100% had the right sign. So rev-vdW-DF2 missed our pass mark (0.2 eV and 25%, with differences under 50% off and 85% right in sign). Trends between faces are barely tested. No measured case had a halogen, a precursor or a large ligand, or was on Mo or a compound.", "In all 26 whole reactions that were checked against tabulated enthalpies (of metal halides, carbonyls and RuO₄), all four methods put the way from the gaseous precursor to the film too far uphill, by a mean 1.6 to 1.9 eV a molecule (47% to 57% of the mean size). Their spread doesn't show this error, and how it's shared among the steps is unknown.", "A random 75 early fragments were searched again, about three times as hard and from another seed. In rev-vdW-DF2 that found a state over 0.1 eV lower (3% of a mean formation energy) in 6 of them, by at most 0.8 eV. The larger ones among them had had about 50 to 65 starts on PET-MAD, where later ones have 112."], "adsorption_energy_eV": {"reaction": "Ni(dmap)2(g) → Ni(dmap)2*", "rev-vdW-DF2": -1.5, "r²SCAN+rVV10": -1.72, "optB88-vdW": -1.69, "RPBE": 0.05, "range": "1.77 eV, 143% of their mean size (0.22 eV without RPBE)", "signs": "differ, but only by RPBE's"}, "formation_energy_eV": {"reaction": "Ni(solid) + 10 CH4(g) + 2 H2O(g) + 2 NH3(g) → Ni(dmap)2* + 13 H2(g)", "rev-vdW-DF2": 8.31, "r²SCAN+rVV10": 9.1, "optB88-vdW": 7.86, "RPBE": 12.63, "range": "4.77 eV, 50% of their mean size (1.24 eV without RPBE)", "signs": "agree"}, "desorption": {"about": "Whole, by detailed balance with an ideal gas, assuming that every collision sticks with no barrier, on 15 sites a nm². It may react sooner. The adsorbate's atoms vibrate harmonically on a rigid slab, with imaginary modes and those under 50 cm⁻¹ raised to that, which understates the entropy of what is loosely bound.", "°C": [200, 300, 400], "rev-vdW-DF2_zero_point_change_on_adsorbing_eV": 0.05, "free_energy_of_adsorption_at_10_Pa_eV": {"rev-vdW-DF2": [-0.02, 0.27, 0.56], "r²SCAN+rVV10": [-0.24, 0.05, 0.34], "optB88-vdW": [-0.21, 0.08, 0.37]}, "log10_rate_constant_per_s": {"rev-vdW-DF2": [3.5, 6.0, 7.8], "r²SCAN+rVV10": [1.2, 4.1, 6.2], "optB88-vdW": [1.5, 4.4, 6.4], "range": [2.3, 1.9, 1.6]}, "unbound_at_this_structure_or_too_weakly_bound_for_a_rate_in": ["RPBE"]}, "in_rev-vdW-DF2": {"bonded": "O to 1 Si", "bonds_to_the_slab_Å": {"O27–Si(s)": [1.82]}, "own_bonds_Å": {"C2–C6": 1.52, "Ni1–O8": 1.82, "C6–O8": 1.41, "C6–C9": 1.52, "Ni1–N12": 1.94, "C9–N12": 1.5, "N12–C13": 1.48, "N12–C17": 1.49, "C21–C25": 1.52, "Ni1–O27": 2.01, "C25–O27": 1.47, "C25–C28": 1.52, "Ni1–N31": 1.97, "C28–N31": 1.5, "N31–C32": 1.49, "N31–C36": 1.49}, "bader_charge_e": -0.13, "bader_charges_e": {"Ni1": 0.86, "C2": 0.02, "C6": 0.55, "O8": -1.0, "C9": 0.28, "N12": -0.92, "C13": 0.29, "C17": 0.27, "C21": 0.01, "C25": 0.41, "O27": -1.24, "C28": 0.27, "N31": -0.91, "C32": 0.28, "C36": 0.29}, "work_function_eV": {"clean": 4.74, "with_it": 3.35}, "largest_move_of_a_slab_atom_Å": 0.21, "wavenumbers_cm-1": "27 37 41 56 72 75 84 106 131 155 164 179 182 197 217 239 248 255 268 278 280 288 301 301 321 335 361 384 407 408 429 445 475 479 509 523 533 640 659 787 819 824 859 889 902 911 928 964 970 984 989 1019 1058 1063 1066 1079 1083 1099 1119 1162 1163 1170 1170 1222 1228 1252 1262 1288 1288 1311 1319 1335 1346 1355 1355 1377 1380 1402 1405 1415 1418 1420 1423 1429 1430 1432 1433 1436 1442 1444 1447 1452 1461 2818 2893 2900 2910 2912 2919 2925 2926 2934 2938 2973 2990 2994 2997 3003 3010 3012 3013 3020 3030 3049 3054 3059 3076", "poses_and_their_eV_above_it_on_the_structures_mesh": [["O to 1 Si", 0.0], ["O to 1 Si", 0.05], ["O to 1 Si", 0.12], ["O to 1 Si", 0.31]], "structure_Å": "Ni1 0.00 0.00 3.70; C2 0.41 -1.48 7.35; H3 -0.44 -0.82 7.57; H4 0.23 -2.46 7.83; H5 1.32 -1.05 7.79; C6 0.59 -1.63 5.84; H7 1.43 -2.33 5.66; O8 0.86 -0.37 5.26; C9 -0.66 -2.16 5.17; H10 -0.82 -3.25 5.31; H11 -1.54 -1.62 5.56; N12 -0.56 -1.86 3.71; C13 -1.87 -2.10 3.07; H14 -2.14 -3.17 3.15; H15 -1.82 -1.83 2.01; H16 -2.63 -1.48 3.56; C17 0.49 -2.71 3.09; H18 1.46 -2.52 3.58; H19 0.58 -2.46 2.03; H20 0.22 -3.78 3.19; C21 -2.64 1.63 3.41; H22 -3.07 2.58 3.76; H23 -2.31 1.05 4.29; H24 -3.42 1.07 2.88; C25 -1.48 1.90 2.47; H26 -1.88 2.44 1.59; O27 -0.89 0.63 2.02; C28 -0.30 2.70 3.00; H29 -0.62 3.65 3.46; H30 0.36 2.93 2.15; N31 0.47 1.88 3.99; C32 1.94 2.03 3.77; H33 2.46 1.41 4.51; H34 2.24 3.08 3.87; H35 2.19 1.68 2.76; C36 0.16 2.33 5.37; H37 0.48 3.38 5.49; H38 -0.92 2.27 5.54; H39 0.68 1.68 6.08; Si(s) -0.83 0.51 0.20"}, "run_times": ["a search for a fragment's poses with the learned potential PET-MAD (183 atoms): 2,179 s on 16 vCPUs (Intel Xeon).", "relaxations with a learned potential, and not DFT (183 atoms): 43 s on one shared H100.", "rev-vdW-DF2 relaxation of a slab, 5 runs (144 to 183 atoms): 56 to 1,788 s each on 16 vCPUs (AMD EPYC, Intel Xeon).", "rev-vdW-DF2 single point on a slab, with a search for lower electronic states, 3 runs (144 to 183 atoms): 79 to 2,214 s each on 16 vCPUs (AMD EPYC, Intel Xeon).", "r²SCAN+rVV10 single point on a slab, with a search for lower electronic states, 2 runs (144 to 183 atoms): 226 to 353 s each on 16 vCPUs (AMD EPYC).", "optB88-vdW single point on a slab, with a search for lower electronic states, 2 runs (144 to 183 atoms): 64 to 158 s each on 16 vCPUs (AMD EPYC, Intel Xeon).", "RPBE single point on a slab, with a search for lower electronic states, 2 runs (144 to 183 atoms): 65 to 70 s each on 16 vCPUs (AMD EPYC).", "rev-vdW-DF2 force constants of an adsorbate by finite differences in the DFT code, 7 runs (183 atoms): 946 to 2,847 s each on 16 vCPUs (AMD EPYC, Intel Xeon)."]}